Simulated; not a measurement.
{"formula": "Ti5H6", "space_group": "Immm", "property": "relaxed structure and formation energy", "method": {"name": "r²SCAN", "program": "dft", "known_error": "On compounds other than oxides and halides in our tests, it missed measured formation enthalpies by 0.06 eV per atom and volumes by 1.6% on average. Its competing phases and elements may have used any of our builds. Put on one zero, their energies agreed within 0.13 meV per atom in nine of ten, but about one magnetic run in fifty ended in another state."}, "notes": ["A learned potential took the relaxation's first steps, and DFT finished it. No distortion of lower symmetry was looked for, except any that an order of spins or orbitals brings, so the crystal may be unstable against one.", "The hull is built from a list of measured and predicted phases of these elements, in the same method. Most of those were relaxed by a learned potential and then loosely by DFT, which in a few left the potential's cell as it was.", "In our tests the cohesive energies of 22 transition metals missed by 0.4 eV per atom on average, and a compound carries its elements' errors in proportion.", "The states at the Fermi level are averaged over about 0.1 eV.", "The formation energy leaves out zero-point energy, which matters with so much hydrogen.", "A label such as Ti1 counts that element's sites, in the structure's order.", "The formation energy is relative to ω-Ti (lower in r²SCAN than its usual form) and H₂ molecules."], "caution": "Some of these results are doubtful; see the notes after them.", "values": {"formation_energy_eV_per_atom": -0.443, "energy_above_hull_meV_per_atom": 11, "cohesive_energy_eV_per_atom": 3.85, "band_gap_eV": 0.0, "states_at_fermi_level_per_eV_per_atom": 0.42, "unenhanced_sommerfeld_coefficient_mJ_per_K2_per_mol_of_atoms": 0.98, "density_g_per_cm3": 4.04, "volume_Å3_per_atom": 9.16, "magnetic_order": "ferromagnetic", "kind_of_order_is_decided_in_this_method": false, "net_moment_μB_per_formula_unit": 0.08, "dimensions_of_bonding": 3, "is_polar": false, "nearest_neighbours_Å": {"Ti–H": 1.86}, "neighbours": {"Ti1": "4 H at 1.86 Å and 12 Ti (2 at 2.95, 2 at 2.97 and 8 at 3.08 Å)", "Ti2": "6 H (4 at 1.88 and 2 at 1.95 Å) and 12 Ti at 2.95 to 3.16 Å", "Ti3": "4 H (2 at 1.86 and 2 at 1.87 Å) and 12 Ti at 2.97 to 3.11 Å", "H1": "4 Ti at 1.86 Å", "H2": "4 Ti (1 at 1.87, 2 at 1.88 and 1 at 1.95 Å)"}, "lowest_mixture_of_other_formulas": [{"formula": "TiH", "space_group": "P4_2/mmc", "share_of_atoms": 0.636, "formation_energy_eV_per_atom": -0.42, "structure_is_from": "the Materials Project"}, {"formula": "Ti3H5", "space_group": "C2/m", "share_of_atoms": 0.364, "formation_energy_eV_per_atom": -0.514, "structure_is_by_analogy": true}], "energy_above_that_mixture_meV_per_atom": 11}, "structure": {"cell": {"a": 2.967, "b": 4.498, "c": 15.102}, "sites": [["Ti", "2a", 0, 0, 0], ["Ti", "4i", 0, 0, 0.1954], ["Ti", "4i", 0, 0, 0.4015], ["H", "4h", 0, 0.2497, 0.5], ["H", "8l", 0, 0.2444, 0.3017]], "relaxed_in": "r²SCAN", "before_relaxation": {"source": "a calculated one from the Alexandria database", "space_group": "C2/m", "cell": {"a": 15.264, "b": 4.519, "c": 2.961, "beta": 99.59}, "sites": [["Ti", "2a", 0, 0, 0], ["Ti", "4i", 0.1948, 0, 0.1989], ["Ti", "4i", 0.4015, 0, 0.3971], ["H", "4h", 0, 0.2504, 0.5], ["H", "8j", 0.1985, 0.2565, 0.702]]}}, "notes_on_the_results": {"notes": ["The crystal's relaxation began in space group C2/m with 11 atoms in the primitive cell, and ended within 0.03 Å of the higher symmetry of space group Immm.", "Through their 4 H, Ti1 and Ti3 each share edges with 2 Ti, and corners with 8 Ti (Ti–H–Ti 110 to 111°). Through its 6 H, Ti2 shares edges with 7 Ti, and corners with 4 Ti (Ti–H–Ti 110°).", "No other structure of this formula was found to lie lower.", "The magnetic order is undecided, since the lowest states are too close to rank with confidence. DFT often gives a metal weak moments that the real one lacks, so this one's may not be real."]}, "run_times": {"relaxation_and_ground_state": ["The learned potential PET-MAD, first guess at the structure, which DFT may not use (11 atoms): 20 s on 4 vCPUs (AMD EPYC).", "r²SCAN single point, 5 runs (spin-polarised): from 4 s (11 atoms, 96 k-points) to 21 s (22 atoms, 192 k-points, light settings) on 16 vCPUs (AMD EPYC), summing to 56 s.", "r²SCAN single point, 7 runs (11 atoms): from 4 s (320 k-points, light settings) to 31 s (384 k-points, spin-polarised, light settings) on 4 vCPUs, summing to 1.9 min.", "r²SCAN single point (22 atoms, 168 k-points, spin-polarised, light settings): 3 s on one H100 GPU.", "r²SCAN relaxation, 3 runs (11 atoms, spin-polarised): from 19 s (405 k-points, 7 steps) to 31 s (972 k-points, 4 steps) on 16 vCPUs (AMD EPYC), summing to 75 s.", "r²SCAN relaxation (11 atoms, 405 k-points, 7 steps): 31 s on 4 vCPUs (Intel Xeon 6975P-C).", "r²SCAN single point with band energies (11 atoms, 972 k-points, bands at 614 k-points, spin-polarised): 22 s on 16 vCPUs (AMD EPYC).", "Together these used 52 vCPU-minutes and 3 s of an H100."]}}